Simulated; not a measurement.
{"formula": "Ca4TiN4", "space_group": "P-1", "property": "Seebeck coefficient against doping and temperature", "of": {"carriers": "holes"}, "method": {"name": "Boltzmann equation at a constant relaxation time, on HSE06's bands with spin–orbit coupling, as our own script fitted them to its levels and r²SCAN's", "program": "The DFT code and BoltzTraP2 26.3.1", "known_error": "In our only tests with gaps over 1 eV in r²SCAN, on three oxides and TiCoSb, whose gaps reach 2.2 eV, it fell short of all 14 measured coefficients, typically by a third. Our checks add no k-points between the lines that a note describes, so a value can occasionally be off by several times what they show, above all where many bands cross near an edge, as in a supercell."}, "notes": ["Each mass is that of one parabolic band with as many holes and the same conductivity or Seebeck coefficient.", "The values without an axis are for grains of all orientations side by side. In so low a symmetry the axes are the conductivity's principal ones, which are found anew at each doping and temperature.", "While one sign of carrier conducts, the coefficient depends on how the relaxation time changes with energy, and not on its length. The second set of values has scattering in proportion to the density of states, which in doped crystals missed measurements by more, nearly always falling short, and sometimes had the wrong sign.", "Doping only moves the Fermi level in the static crystal's bands, which is crude at 10²¹ per cm³. Phonon drag and polarons are left out, and whether the crystal can be so doped or so heated isn't calculated.", "The remaining notes are on the crystal's structure and ground state.", "The gap in r²SCAN is typically 20 to 30% too narrow, by our tests."], "caution": "Some of these results are doubtful; see the notes after them.", "values": {"net_doping_per_cm3": [1e+18, 1e+19, 1e+20, 1e+21], "seebeck_coefficient_microvolt_per_K": {"300 K": [612, 414, 225, 86], "600 K": [722, 524, 329, 151], "900 K": [784, 586, 388, 200]}, "seebeck_coefficient_with_scattering_by_density_of_states_microvolt_per_K": {"300 K": [554, 356, 162, -4], "600 K": [645, 447, 250, 66], "900 K": [708, 509, 312, 122]}, "seebeck_coefficient_by_axis_microvolt_per_K": {"best conducting": {"300 K": [605, 408, 218, 78], "600 K": [715, 517, 322, 148], "900 K": [781, 583, 386, 199]}, "second": {"300 K": [606, 409, 218, 82], "600 K": [715, 516, 321, 147], "900 K": [780, 582, 385, 198]}, "third": {"300 K": [686, 488, 297, 121], "600 K": [770, 572, 373, 169], "900 K": [801, 603, 404, 205]}}, "conductivity_over_relaxation_time_1e18_per_ohm_m_s": {"300 K": [0.016, 0.16, 1.5, 11], "600 K": [0.0098, 0.097, 0.95, 7.4], "900 K": [0.0064, 0.064, 0.63, 5.4]}, "conductivity_over_relaxation_time_by_axis_1e18_per_ohm_m_s": {"best conducting": {"300 K": [0.028, 0.28, 2.7, 17], "600 K": [0.016, 0.16, 1.6, 12], "900 K": [0.01, 0.1, 1.0, 8.7]}, "second": {"300 K": [0.016, 0.16, 1.5, 10], "600 K": [0.0093, 0.093, 0.9, 6.9], "900 K": [0.0059, 0.059, 0.58, 5.0]}, "third": {"300 K": [0.0038, 0.038, 0.4, 4.8], "600 K": [0.0039, 0.039, 0.39, 3.5], "900 K": [0.003, 0.03, 0.3, 2.6]}}, "fermi_level_below_the_valence_band_top_eV": {"300 K": [-0.12, -0.06, 0.0, 0.1], "600 K": [-0.32, -0.2, -0.08, 0.06], "900 K": [-0.55, -0.37, -0.19, 0.0]}, "conductivity_mass_in_electron_masses": {"300 K": [1.7, 1.8, 1.8, 2.6], "600 K": [2.9, 2.9, 3.0, 3.8], "900 K": [4.4, 4.4, 4.5, 5.2]}, "seebeck_mass_in_electron_masses": {"300 K": [2.5, 2.5, 2.6, 3.0], "600 K": [2.9, 3.0, 3.0, 3.1], "900 K": [3.2, 3.2, 3.2, 3.2]}, "highest_power_factor_over_relaxation_time_1e10_W_per_m_K2_s": {"300 K": 9.4, "600 K": 17, "900 K": 22}, "doping_at_that_power_factor_per_cm3": {"300 K": 4e+20, "600 K": 7e+20, "900 K": 1e+21}, "seebeck_coefficient_at_that_power_factor_microvolt_per_K": {"300 K": 134, "600 K": 175, "900 K": 200}, "gap_of_these_bands_eV": 2.48}, "structure": {"cell": {"a": 5.972, "b": 6.009, "c": 8.957, "alpha": 71.69, "beta": 79.55, "gamma": 67.97}, "sites": [["Ca", "2i", 0.2287, 0.4204, 0.3231], ["Ca", "2i", 0.2358, 0.9543, 0.1063], ["Ca", "2i", 0.2611, 0.7703, 0.5189], ["Ca", "2i", 0.2706, 0.5191, 0.9274], ["Ti", "2i", 0.284, 0.1523, 0.7435], ["N", "2i", 0.0294, 0.2916, 0.8898], ["N", "2i", 0.1186, 0.1674, 0.5718], ["N", "2i", 0.482, 0.3649, 0.696], ["N", "2i", 0.487, 0.824, 0.8639]], "relaxed_in": "r²SCAN", "starting_structure": "a measured one from the Crystallography Open Database"}, "ground_state": {"method": "r²SCAN", "program": "dft", "energy_above_hull_meV_per_atom": 0, "magnetic_order": "none"}, "notes_on_the_results": {"notes": ["The bands are r²SCAN's, corrected by a fit to HSE06's own levels at 40 k-points. Near the edges the fit misses a point that is left out of it by about 5 meV, on average.", "The bands have a gap of 2.48 eV, against a gap of 1.94 eV in r²SCAN with spin–orbit coupling.", "Within 0.3 eV of their top, the valence bands have maxima at the zone-boundary point k = (0.5, 0.5, 0) (one valley), at the zone-boundary point k = (0, 0, 0.5) (one valley, 0.09 eV lower) and at a point near k = (0.25, 0.35, 0.62) (2 valleys, 0.24 eV lower). Here k is in the reciprocal axes of the conventional cell. Valleys with a barrier of under 15 meV between them count as one. Where two bands cross, the interpolation can make the crossing look like a valley.", "The sums count the calculated bands' states within 1.2 eV of the band edges, with BoltzTraP2's limit on the Fermi function's argument (fd._FD_XMAX) set to 60. For the second set, our script finds the mean squared velocity at each energy in bins of 0.005 meV, on up to eight randomly shifted k-meshes.", "BoltzTraP2 interpolated the bands from 2,100 k-points that symmetry leaves distinct, and misses further points near the edges by about 1 meV. The crystal's lattice planes lie up to 8.5 Å apart, so each k-point near a band edge was put on a line of 16 across the zone, at right angles to those planes. As a check, the sums were repeated with lines of half as many, and with a Fourier series that is smoother from one line to the next, each time with other random shifts. That changes the given tables of Seebeck coefficients and conductivities by 2% or less, with a coefficient's size taken as at least 86 μV/K and at most 500.", "The highest power factor is sought among the dopings of 10¹⁷ to 10²¹ per cm³ that give the coefficient the carriers' own sign, and leave the Fermi level within 0.5 eV of the gap. At 900 K it is still rising at one of those limits."]}, "run_times": {"this_property": ["r²SCAN+SOC single point with band energies, 26 runs (18 atoms, 32 k-points): from 22 s (bands at 10 k-points) to 5.7 min (bands at 99 k-points) on 16 vCPUs, summing to 43 min.", "Gaussian-process model of a hybrid's correction to the bands, 3 runs: 1 to 4 s each on 4 vCPUs (AMD EPYC), summing to 7 s.", "HSE06+SOC single point with band energies, 3 runs (18 atoms, 18 k-points, light settings): from 2.6 min (bands at 9 k-points) to 3.1 min (bands at 12 k-points) on 16 vCPUs (AMD EPYC), summing to 8.5 min.", "BoltzTraP2, band interpolation and Boltzmann transport, 3 runs (18 atoms, 11 bands): from 31 s (1,052 irreducible k-points) to 69 s (2,100 irreducible k-points) on 4 vCPUs (AMD EPYC), summing to 2.7 min.", "BoltzTraP2, band interpolation and search for valleys (18 atoms, 11 bands, 321 irreducible k-points): 9 s on 4 vCPUs (AMD EPYC).", "Together these used 14 vCPU-hours."]}}